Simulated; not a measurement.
{"molecule": "ScCp2", "what": "How bis(cyclopentadienyl)scandium ionises, takes up an electron and breaks into ions, in the gas", "formula": "C10H10Sc", "ligands": {"Cp": "cyclopentadienyl"}, "about": "Each species is calculated as one molecule in vacuum, in its lowest form found. Molecules are chosen to fill series, and some have never been made.", "series": ["The ions of MCp2, in the gas", "The ions of ScX2, in the gas", "The ions of ScCpₙ, in the gas", "Ions by the loss of Cp from MCp2, in the gas", "Ions by the loss of X from ScX2, in the gas", "Ions by the loss of Cp from ScCpₙ, in the gas"], "method": {"program": "PySCF 2.15.1, with density fitting. Our own code converges most of its orbitals, by direct minimisation, moves the atoms, and does some of its sums in a faster order.", "structures": "Relaxed in ωB97X-D3(BJ) and def2-TZVP (def2-SVP on C and H past 12 atoms), with core potentials beyond Kr, and with diffuse s and p functions for an anion. Differences of its forces gave the harmonic vibrations. Hirshfeld's charges and spins rest on spherical, spin-restricted Hartree–Fock atoms in their ground configurations, with fractional fillings.", "search": "A neutral's shapes, conformers and spins were searched with the learned potential OrbMol-v2, and then with DFT. Each ion was relaxed in its likely spins, first in def2-SVP, from the neutral's structure, from forms that the potential proposed and, with up to 8 atoms, from stretched and bent ones. It's the lowest form that any start reached, even if its bonds changed. Other isomers weren't searched for, and may lie lower.", "energies": "Differences of single points on those structures, with all electrons and scalar relativity (X2C), in x2c-TZVPPall with diffuse s, p and d functions (on H, x2c-TZVPall with a diffuse s). Each electronic state is the lowest found in ωB97X-D3(BJ), and the other methods start from it. Open shells are unrestricted, and so is a singlet where that was found to lower it. The main method is ωB97M-V, whose VV10 term is added after convergence, and B2GP-PLYP is a double hybrid. Each species has the spin that is lowest in ωB97M-V, unless all three other functionals put another lower. PBE0, and r²SCAN more so, tend to spread a hole or an extra electron too widely, which makes such ions too stable. An anion counts only if it holds its electron, in ωB97M-V and at its own structure, since the energy of one that doesn't depends on the basis.", "shared_terms": "Every method's value includes the same spin–orbit shift, from two-component X2C with Boettger's screening, in a split-valence basis, with 30% exact and 70% non-collinear Slater exchange, whose spin part is scaled where a transition metal's spin would otherwise change. In tests that scaling itself lowered a state by up to 0.14 eV (2% of an ionisation energy), and which states had it isn't recorded. The shift can also miss much of a degenerate level's lowering, which matters most in small radicals of heavy metals. Adiabatic values and thresholds are for 0 K, with the same unscaled zero-point energies. Vertical ones have none. An affinity is positive where the anion lies below the neutral.", "neutrals_whose_search_was_refined_in_PBE0-D3(BJ)_in_dft": ["ScCp2", "Cp"]}, "checks_against_measurements": ["On 24 measured vertical ionisation energies of transition metals' compounds (d⁰ and d¹⁰ halides and oxides, metallocenes and two carbonyls), ωB97M-V is off by a mean of 0.22 eV (2.3%), which passes the limit of 5% that was set beforehand, as do its trends. It had no case like this one, so this counts as unchecked.", "On 23 measured adiabatic ionisation energies of transition metals' compounds (small oxides, carbonyls, Cp compounds and three monofluorides), ωB97M-V is off by a mean of 0.22 eV (2.9%), which passes the limit of 5% that was set beforehand, as do its trends. It had no case like this one, so this counts as unchecked.", "On 36 measured adiabatic electron affinities of transition metals' compounds (mostly oxides and carbonyls, with only two halides), ωB97M-V is off by a mean of 0.20 eV (9.8%), which passes the limit of 12% that was set beforehand, as do its trends. It had no case like this one, so this counts as unchecked.", "On 14 measured vertical detachment energies (two thirds of them of metal halides' closed-shell anions), ωB97M-V is off by a mean of 0.13 eV (2.7%), but that is too few to judge. It gave no value for 1 more. Its mean signed error is -2.0%, and its largest is 0.22 eV. Its differences between related molecules are 17% off, and 5 of the 5 that are clearly not zero have the right sign. The other methods' mean errors are PBE0-D3(BJ) 11.1% on 14, r²SCAN-D4 15.0% on 14, B2GP-PLYP-D3(BJ) 5.4% on 14, CCSD(T) 1.2% on 14.", "On 16 measured thresholds of dissociative ionisation (of halomethanes, three hydrides and three carbonyls), ωB97M-V is off by a mean of 0.25 eV (2.1%), which passes the limit of 3% that was set beforehand, as do its trends. It had no case like this one, so this counts as unchecked.", "Vertical affinities and the other thresholds have no check of their own."], "check_of_the_search": "120 of these molecules, of up to 25 atoms, were drawn at random and calculated again from other starts, with twice the search. Of 63 main-group ones, 59 kept their ionisation energies and adiabatic affinity within 0.05 eV (about 0.5% of an ionisation energy), and in 1 a value changed by over 0.2 eV or only one search found the ion. Of 57 with a transition metal, 54 kept their ionisation energies and adiabatic affinity within 0.05 eV (about 0.5% of an ionisation energy), and in none a value changed by over 0.2 eV or only one search found the ion.", "check_in_a_second_code": "Psi4 1.11 repeated ωB97M-V's single points for 56 small molecules drawn at random, from its own first guess and with no search for the electronic state. Of 99 adiabatic ionisation energies and affinities, 88 agree within 0.02 eV (about 0.2% of an ionisation energy, or 1% of an affinity), and 9 differ by over 0.1 eV. In 8 of those Psi4's total energies are the higher, as they would be if it stopped in a higher state. The median difference is 0.3 meV. ", "doubts": ["Some of these results are doubtful; see the notes after them."], "ionisation": {"vertical_ionisation_energy": {"eV": {"ωB97M-V": 5.27, "PBE0-D3(BJ)": 5.27, "r²SCAN-D4": 5.31, "B2GP-PLYP-D3(BJ)": 5.09}, "agreement": "They agree on its sign, and span 0.22 eV (4% of ωB97M-V's).", "of_which_eV": {"spin–orbit": 0.0}}, "adiabatic_ionisation_energy": {"eV": {"ωB97M-V": 5.19, "PBE0-D3(BJ)": 5.16, "r²SCAN-D4": 5.17, "B2GP-PLYP-D3(BJ)": 5.04}, "agreement": "They agree on its sign, and span 0.15 eV (3% of ωB97M-V's).", "of_which_eV": {"zero-point": 0.09, "spin–orbit": 0.0}}, "the_ion's_relaxation_from_the_neutral's_structure_in_ωB97M-V_eV": -0.17, "the_orbital_that_is_emptied_in_ωB97M-V": {"percent_on": {"Sc 3d": 65, "C 2p": 15, "beyond the free atoms' filled and partly filled shells": 19}, "rms_radius_Å": 1.5, "without_that_electron_it_is_a": "singlet"}}, "attachment": {"adiabatic_electron_affinity": {"eV": {"ωB97M-V": -0.15, "PBE0-D3(BJ)": 0.08, "r²SCAN-D4": 0.22, "B2GP-PLYP-D3(BJ)": -0.06}, "agreement": "They disagree on its sign, and span 0.37 eV (247% of ωB97M-V's).", "of_which_eV": {"zero-point": 0.0, "spin–orbit": 0.0}}, "anion's_vertical_detachment_energy": {"eV": {"ωB97M-V": 0.0, "PBE0-D3(BJ)": 0.24, "r²SCAN-D4": 0.32, "B2GP-PLYP-D3(BJ)": 0.12}, "agreement": "They leave its sign open, as one is within 0.05 eV of zero, and span 0.32 eV.", "of_which_eV": {"spin–orbit": 0.0}}, "the_extra_electron's_orbital_in_the_relaxed_anion_in_ωB97M-V": {"percent_on": {"Sc 4s": 32, "Sc 3d": 22, "C 2p": 4, "beyond the free atoms' filled and partly filled shells": 40}, "rms_radius_Å": 3.6, "without_that_electron_it_is_a": "doublet"}, "notes": ["At the neutral's structure, ScCp2⁻ isn't bound in these calculations, so no vertical affinity is given.", "In ωB97M-V the anion lies above the neutral and a free electron, so it's at best metastable."]}, "breaking": {"a_threshold_is": "The least energy that an electron has to bring, for two parts at rest in their lowest forms. An ion can appear later than that, since no barrier or rate of breaking is calculated, and attachment happens only at the molecule's resonances, which aren't calculated either. A negative threshold means that the step gives out energy. To break a bond into neutrals or an ion pair, an electron usually has to excite the molecule first, which can take several eV more than the energy given. Only the breaks that are listed were calculated, and another, such as one within a ligand or the loss of H2 or HX, may need less.", "breaks": [{"parts": [{"species": "ScCp", "name": "(cyclopentadienyl)scandium", "spins": {"ScCp": "triplet", "ScCp⁺": "doublet", "ScCp⁻": "doublet"}, "in_ωB97M-V_eV": {"adiabatic ionisation energy": 5.33, "adiabatic electron affinity": 0.66}}, {"species": "Cp", "name": "cyclopentadienyl radical", "spins": {"Cp": "doublet", "Cp⁺": "triplet", "Cp⁻": "singlet"}, "in_ωB97M-V_eV": {"adiabatic ionisation energy": 8.32, "adiabatic electron affinity": 1.78}}], "thresholds": [{"bond dissociation energy at 0 K": "ScCp2 → ScCp + Cp", "eV": {"ωB97M-V": 4.56, "PBE0-D3(BJ)": 4.41, "r²SCAN-D4": 4.34, "B2GP-PLYP-D3(BJ)": 4.65}, "agreement": "They agree on its sign, and span 0.31 eV (7% of ωB97M-V's).", "of_which_eV": {"zero-point": -0.14, "spin–orbit": 0.0}}, {"dissociative ionisation": "e⁻ + ScCp2 → ScCp⁺ + Cp + 2 e⁻", "eV": {"ωB97M-V": 9.89, "PBE0-D3(BJ)": 9.86, "r²SCAN-D4": 9.84, "B2GP-PLYP-D3(BJ)": 10.11}, "agreement": "They agree on its sign, and span 0.27 eV (3% of ωB97M-V's).", "of_which_eV": {"zero-point": -0.13, "spin–orbit": 0.0}, "dissociation_energy_of_ScCp2⁺_into_these_in_ωB97M-V_eV": 4.7}, {"dissociative ionisation": "e⁻ + ScCp2 → ScCp + Cp⁺ + 2 e⁻", "eV": {"ωB97M-V": 12.88, "PBE0-D3(BJ)": 12.65, "r²SCAN-D4": 12.54, "B2GP-PLYP-D3(BJ)": 12.84}, "agreement": "They agree on its sign, and span 0.34 eV (3% of ωB97M-V's).", "of_which_eV": {"zero-point": -0.06, "spin–orbit": 0.0}, "dissociation_energy_of_ScCp2⁺_into_these_in_ωB97M-V_eV": 7.69}, {"dissociative attachment": "e⁻ + ScCp2 → ScCp⁻ + Cp", "eV": {"ωB97M-V": 3.9, "PBE0-D3(BJ)": 3.87, "r²SCAN-D4": 3.81, "B2GP-PLYP-D3(BJ)": 4.03}, "agreement": "They agree on its sign, and span 0.22 eV (6% of ωB97M-V's).", "of_which_eV": {"zero-point": -0.16, "spin–orbit": 0.0}, "dissociation_energy_of_ScCp2⁻_into_these_in_ωB97M-V_eV": 3.75}, {"dissociative attachment": "e⁻ + ScCp2 → ScCp + Cp⁻", "eV": {"ωB97M-V": 2.78, "PBE0-D3(BJ)": 2.68, "r²SCAN-D4": 2.65, "B2GP-PLYP-D3(BJ)": 2.82}, "agreement": "They agree on its sign, and span 0.17 eV (6% of ωB97M-V's).", "of_which_eV": {"zero-point": -0.14, "spin–orbit": 0.0}, "dissociation_energy_of_ScCp2⁻_into_these_in_ωB97M-V_eV": 2.63}, {"ion pair": "e⁻ + ScCp2 → ScCp⁺ + Cp⁻ + e⁻", "eV": {"ωB97M-V": 8.11, "PBE0-D3(BJ)": 8.12, "r²SCAN-D4": 8.15, "B2GP-PLYP-D3(BJ)": 8.27}, "agreement": "They agree on its sign, and span 0.16 eV (2% of ωB97M-V's).", "of_which_eV": {"zero-point": -0.13, "spin–orbit": 0.0}}]}], "notes": ["In ωB97M-V the lowest dissociative ionisation here is e⁻ + ScCp2 → ScCp⁺ + Cp + 2 e⁻, at 9.89 eV. It's the lowest in the other methods too.", "In ωB97M-V the lowest dissociative attachment here is e⁻ + ScCp2 → ScCp + Cp⁻, at 2.78 eV. It's the lowest in the other methods too."]}, "structures": [{"species": "ScCp2", "spin": "doublet", "⟨S²⟩_in_ωB97M-V": 0.75, "in_ωB97X-D3(BJ)": {"parts": [{"part": "Sc", "count": 1, "Hirshfeld_charge_e": 0.34, "Hirshfeld_spin": 0.77}, {"part": "Cp", "count": 2, "distances_Å": {"Sc–C": [2.402, 2.405, 2.452, 2.455, 2.485]}, "Hirshfeld_charge_e": -0.17, "Hirshfeld_spin": 0.12}], "angles_degrees": {"Cp–Sc–Cp": [179]}, "zero_point_energy_eV": 4.551, "atoms_Å": "Sc 0.000 0.000 0.000; C -1.691 0.809 1.502; C -2.273 -0.250 0.742; C -1.626 -1.462 1.117; C -0.653 -1.155 2.101; C -0.689 0.242 2.340; H -1.992 1.857 1.480; H -3.098 -0.157 0.034; H -1.848 -2.456 0.726; H 0.015 -1.869 2.585; H -0.068 0.785 3.055; C 0.996 1.532 -1.561; C 2.086 0.995 -0.819; C 2.184 -0.387 -1.121; C 1.159 -0.715 -2.042; C 0.419 0.470 -2.320; H 0.687 2.578 -1.580; H 2.743 1.551 -0.148; H 2.919 -1.081 -0.708; H 0.978 -1.701 -2.473; H -0.410 0.558 -3.024"}}, {"species": "ScCp2⁺", "spin": "singlet", "spins_relaxed": ["singlet", "triplet"], "starts_relaxed": {"by the learned potential": 24, "by DFT": 4}, "in_ωB97X-D3(BJ)": {"parts": [{"part": "Sc", "count": 1, "Hirshfeld_charge_e": 0.68}, {"part": "Cp", "count": 2, "distances_Å": {"Sc–C": [2.385, 2.389, 2.389, 2.391, 2.391]}, "Hirshfeld_charge_e": 0.16}], "angles_degrees": {"Cp–Sc–Cp": [145]}, "zero_point_energy_eV": 4.639, "atoms_Å": "Sc 0.000 0.000 0.000; C -1.379 0.786 1.789; C -1.950 -0.423 1.306; C -1.033 -1.477 1.571; C 0.107 -0.918 2.203; C -0.106 0.482 2.337; H -1.843 1.775 1.752; H -2.937 -0.530 0.848; H -1.184 -2.534 1.338; H 0.987 -1.467 2.541; H 0.580 1.194 2.798; C 2.369 0.321 0.047; C 2.113 -0.838 -0.733; C 1.393 -0.437 -1.891; C 1.199 0.970 -1.822; C 1.804 1.437 -0.623; H 2.914 0.350 0.991; H 2.431 -1.854 -0.494; H 1.063 -1.092 -2.701; H 0.698 1.586 -2.572; H 1.842 2.475 -0.285"}}, {"species": "ScCp2⁻", "spin": "triplet", "⟨S²⟩_in_ωB97M-V": 2.0, "spins_relaxed": ["singlet", "triplet"], "electronic_energies_of_other_low_spins_over_this_one_eV": {"singlet": {"ωB97M-V": 0.03, "PBE0-D3(BJ)": 0.06, "r²SCAN-D4": 0.09, "B2GP-PLYP-D3(BJ)": 0.05, "note": "This is a mixture of spins (⟨S²⟩ is 0.97 in ωB97M-V), so the pure singlet's gap may differ much. It's probably about twice as large."}}, "starts_relaxed": {"by the learned potential": 40, "by DFT": 6}, "in_ωB97X-D3(BJ)": {"parts": [{"part": "Sc", "count": 1, "Hirshfeld_charge_e": -0.07, "Hirshfeld_spin": 1.44}, {"part": "Cp", "count": 2, "distances_Å": {"Sc–C": [2.45, 2.457, 2.499, 2.502, 2.528]}, "Hirshfeld_charge_e": -0.46, "Hirshfeld_spin": 0.28}], "angles_degrees": {"Cp–Sc–Cp": [141]}, "zero_point_energy_eV": 4.547, "atoms_Å": "Sc 0.000 0.000 0.000; C 0.147 1.697 -1.772; C -0.805 2.163 -0.821; C -1.941 1.310 -0.872; C -1.692 0.318 -1.852; C -0.411 0.552 -2.406; H 1.112 2.152 -1.997; H -0.685 3.031 -0.172; H -2.840 1.396 -0.260; H -2.351 -0.514 -2.103; H 0.076 -0.065 -3.161; C 0.080 1.174 2.145; C -0.512 -0.096 2.402; C 0.494 -1.082 2.205; C 1.691 -0.426 1.832; C 1.442 0.968 1.793; H -0.424 2.139 2.218; H -1.538 -0.278 2.723; H 0.360 -2.161 2.286; H 2.629 -0.917 1.570; H 2.165 1.743 1.533"}}], "notes_on_the_results": {"doubts": ["The singlet of ScCp2⁻ lies too close to its triplet to be sure of its spin.", "ScCp2⁻ holds its electron so weakly that more diffuse functions might bind it markedly more."]}, "run_times": ["ωB97X-D3(BJ) relaxations of a neutral species, with its vibrations, and its single points in four functionals and with spin–orbit coupling, and its ions at that structure, its Hartree–Fock orbitals and its dipole in small fields, in PySCF (21 atoms): 1,344 s on 16 vCPUs (AMD EPYC).", "search over the ions' shapes, conformers and spins, with the learned potential OrbMol-v2, 3 runs (10 to 21 atoms): 28 to 198 s each on 4 vCPUs (AMD EPYC).", "ωB97X-D3(BJ) relaxations of a cation, with its vibrations, and its single points in four functionals and with spin–orbit coupling, in PySCF (21 atoms): 1,073 s on 16 vCPUs (AMD EPYC).", "ωB97X-D3(BJ) relaxations of an anion, with its vibrations, and its single points in four functionals and with spin–orbit coupling, in PySCF (21 atoms): 2,262 s on 16 vCPUs (AMD EPYC).", "search over shapes, conformers and spins, with the learned potential OrbMol-v2 (11 atoms): 35 s on 4 vCPUs (AMD EPYC).", "ωB97X-D3(BJ) relaxations of a neutral species, with its vibrations, and its single points in four functionals and with spin–orbit coupling, and its ions at that structure, its Hartree–Fock orbitals and its dipole in small fields, in PySCF (11 atoms): 1,277 s on 8 vCPUs (AMD EPYC).", "ωB97X-D3(BJ) relaxations of a cation, with its vibrations, and its single points in four functionals and with spin–orbit coupling, in PySCF (11 atoms): 933 s on 8 vCPUs (Intel Xeon).", "ωB97X-D3(BJ) relaxations of an anion, with its vibrations, and its single points in four functionals and with spin–orbit coupling, in PySCF (11 atoms): 1,711 s on 8 vCPUs (AMD EPYC).", "ωB97X-D3(BJ) relaxations of a neutral species, with its vibrations, and its single points in four functionals and with spin–orbit coupling, and its ions at that structure, its Hartree–Fock orbitals and its dipole in small fields, in PySCF (10 atoms): 519 s on 4 vCPUs (AMD EPYC).", "ωB97X-D3(BJ) relaxations of a cation, with its vibrations, and its single points in four functionals and with spin–orbit coupling, in PySCF (10 atoms): 537 s on 4 vCPUs (AMD EPYC).", "ωB97X-D3(BJ) relaxations of an anion, with its vibrations, and its single points in four functionals and with spin–orbit coupling, in PySCF (10 atoms): 441 s on 4 vCPUs (AMD EPYC)."]}